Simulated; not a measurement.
{"formula": "CaNb2Ga4", "space_group": "I4/mmm", "property": "optical response and colour of a metal", "method": {"name": "r²SCAN", "program": "dft", "known_error": "In our tests on 21 metals, its reflectance near 633 nm missed the measured one by 4 percentage points in the median, but by 19 to 28 in copper, TiN and AuAl₂, and in an earlier test by 38 in VN."}, "notes": ["The spectrum is that of independent particles, without local fields or spin–orbit coupling. The free electrons' damping isn't calculated, but taken as 0.1 eV. The transitions between bands are smeared by 0.1 eV, and their lifetimes, which would smooth peaks and dips, are left out.", "A reflectance is a flat surface's at normal incidence, and the colour is that of its mirror reflection in daylight. They and ε are means over polarisations. The film is free-standing and has that mean ε, and the sunlight is AM1.5G. The sphere is far smaller than the wavelength, and a value for a range is a mean over photon energy. The dip is the lowest clear local minimum from 390 to 750 nm, and its place is only rough.", "The lowest plasmon is taken as the first energy at which ε₁ rises through zero with an ε₂ under 2, or under 5 if that zero is sharp. The strongest peak of energy loss can lie far higher. Over 8 eV ε₁ often grazes zero, so the plasmon can be many eV wide, and another zero could have counted. Its energy hasn't been tested against measurement."], "values": {"unscreened_plasma_energy_of_free_electrons_eV": 4.1, "least_unscreened_plasma_energy_over_polarisations_eV": 3.73, "polarisation_of_plasmon_and_onset": "along c", "lowest_plasmon_eV": 16.04, "interband_onset_eV": null, "reflectance_percent": {"450 nm": 43, "550 nm": 47, "633 nm": 45, "650 nm": 44}, "permittivity_at_633_nm": {"ε1": 5.9, "ε2": 16}, "dip_in_reflectance": {"wavelength_nm": 460, "reflectance_percent": 43}, "interband_ε2": {"0.5 eV": 46, "0.75 eV": 40, "1 eV": 28, "1.25 eV": 24, "1.5 eV": 17, "2 eV": 16, "3 eV": 17, "5 eV": 12}, "colour_CIELAB": {"L*": 74, "a*": -2, "b*": 3, "C*": 4}, "sunlight_absorbed_by_an_opaque_piece_percent": 47, "daylight_through_a_10_nm_film_percent": 27, "width_of_hyperbolic_range_eV": 0.0, "absorption_of_a_small_sphere_in_water_um2_per_um3": {"400 to 700 nm": 13, "700 to 1350 nm": 6.9}, "mean_interband_ε2_from_800_to_2500_nm": 30}, "structure": {"cell": {"a": 6.816, "c": 5.498}, "sites": [["Ca", "2a", 0, 0, 0], ["Nb", "4d", 0, 0.5, 0.25], ["Ga", "8h", 0.3003, 0.3003, 0]], "relaxed_in": "r²SCAN", "starting_structure": "a calculated one from the Alexandria database"}, "ground_state": {"method": "r²SCAN", "program": "dft", "energy_above_hull_meV_per_atom": 92, "magnetic_order": "none"}, "notes_on_the_results": {"notes": ["The free electrons' plasma energy is 4.10 eV (3.7 across c and 4.7 along c). The plasmon is given for light polarised along c, where the crystal conducts best. That polarisation's ε₁ first rises through zero at 1.83 eV, but with an ε₂ of 16 that is too damped to count as a plasmon. The lowest zero that is sharp, or has little loss, is the plasmon at 16.04 eV.", "Up to 8 eV, the mean ε₂ of the transitions between bands has local peaks of 18 at 3.1 eV and 9.7 at 6.0 eV. For light polarised along c, the ε₂ of the transitions between bands is already over 1 at 0.3 eV, the lowest energy that is looked at, so no onset is given. A clear window, in which it stays under 1 just above the plasmon, is looked for only where the plasmon lies under 5 eV.", "At 633 nm, depending on the polarisation, it reflects 43% across c and 49% along c, a contrast of 6 points.", "The absorption of a small sphere of it in water has no strong, clear peak between 0.5 and 5 eV, but rises to 42 μm² per μm³ by 5 eV. The sphere's plasmon needs ε₁ near −3.5 and a small ε₂.", "From 4.00 eV to 4.62 eV, ε₁ is negative for one polarisation and positive for another, and that is the widest of several such stretches. But to count as hyperbolic it has to be larger in size than ε₂ in both, and no such range is 0.05 eV wide. Within that stretch it comes nearest at 4.28 eV, where ε is 3.5 + 11i across c and −3.2 + 15i along c."]}, "run_times": {"this_property": ["r²SCAN single point with independent-particle optics (7 atoms, 8×8×8 k-mesh, 98 bands, k·p interpolation between the k-points): 58 s on 4 vCPUs (AMD EPYC)."]}}